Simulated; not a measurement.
{"formula": "La5Fe2Al3", "space_group": "Cmcm", "property": "orbital make-up of the electronic states", "method": {"name": "r²SCAN, with Löwdin's projections of the states", "program": "our DFT code", "known_error": "In our tests on 61 crystals, our DFT code and VASP agreed within 0.05 eV on a centre and 1 point on a share nine times in ten, but another choice of orbitals often changes a share by 10 to 60% of itself, and typically moves a centre by 0.1 eV, or by 0.3 for an early metal's d and 0.7 for a metal's p."}, "notes": ["Our DFT code projects the states on free atoms' orbitals, made orthogonal by Löwdin's method, and our own script averages over energy, so counts and shares are approximate.", "A shell's centre is the mean energy of the middle 80% of its filled states, over all its element's atoms, and its marks are the means around their 10% and 90% points. Its count includes its share of the bonds, so a formally empty shell has one too.", "Energies are from the Fermi level, and states are counted down to −12 eV, or −17 for La 5d and Al 3p. A shell may have gaps between its marks, so its centre is a mean and needn't be a level. Weight in a distant band can pull a mark far out, and the centre too.", "Densities of states are of both spins, and are converged to about 5%, except beside narrow peaks and in dips. Those at the Fermi level are averaged over about 0.1 eV, so beside a steep edge they take in its tail.", "The rest of the states lies in shells that aren't named, such as most elements' outer s, or in no orbital, as between the atoms. Most metals' empty p shells aren't projected on, so their neighbours' counts and shares take in part of that weight.", "The d shell of La is wide enough to take in part of the neighbours' states, so its weight in the filled states and at the Fermi level can be too high.", "The f shell of La is empty in the free atom, so its count is mixed in from other states, and its weight in the filled states and at the Fermi level depends much on the projection.", "The remaining notes are on the crystal's structure and ground state.", "r²SCAN puts the magnetic metals Cr, Fe and Co too low in energy beside many of their compounds, so one that has been made can seem unstable, most of all where that element is among its competing phases.", "r²SCAN can give a metal moments that are too large, or that the real one lacks, and can choose the wrong order."], "caution": "The crystal's structure or ground state is in some doubt; see the notes after the results.", "values": {"filled_shells": {"La 5d": {"electrons_per_atom": 2.3, "centre_eV": -1.48, "lower_mark_eV": -4.3, "upper_mark_eV": -0.3}, "La 4f": {"electrons_per_atom": 0.1, "centre_eV": -1.04, "lower_mark_eV": -3.1, "upper_mark_eV": -0.2}, "Fe 3d": {"electrons_per_atom": 6.7, "centre_eV": -2.36, "lower_mark_eV": -3.6, "upper_mark_eV": -0.7}, "Al 3p": {"electrons_per_atom": 2.2, "centre_eV": -1.59, "lower_mark_eV": -3.3, "upper_mark_eV": -0.4}}, "states_at_the_fermi_level_per_eV_per_atom": 0.79, "mean_states_per_eV_per_atom_in_ranges_from_the_fermi_level": {"−1.5 to 0 eV": 1.06, "−0.3 to 0 eV": 0.76, "0 to 0.3 eV": 0.81, "0 to 1.5 eV": 1.1}, "shares_at_the_fermi_level_percent": {"La 5d": 53, "Fe 3d": 17, "Al 3p": 15, "La 4f": 6, "the rest": 9}, "states_at_the_fermi_level_per_eV_per_atom_of_its_element": {"La 5d": 0.83, "La 4f": 0.093, "Fe 3d": 0.68, "Al 3p": 0.39}}, "structure": {"cell": {"a": 14.574, "b": 6.965, "c": 10.474}, "sites": [["La", "4c", 0, 0.1361, 0.25], ["La", "8e", 0.3773, 0, 0], ["La", "8g", 0.2146, 0.747, 0.25], ["Fe", "8f", 0, 0.1511, 0.5505], ["Al", "4c", 0, 0.6402, 0.25], ["Al", "8e", 0.1536, 0, 0]], "relaxed_in": "r²SCAN", "starting_structure": "a guess, made by putting other elements into another crystal's structure, and relaxing or resizing it with learned potentials"}, "ground_state": {"method": "r²SCAN", "program": "our DFT code", "energy_above_hull_meV_per_atom": 97, "magnetic_order": "antiferromagnetic"}, "notes_on_the_results": {"notes": ["Within 1.5 eV of the Fermi level the density of states, per eV and atom and averaged over about 0.1 eV, is highest (1.44) at the upper end of that range. Within 1.5 eV of the Fermi level it is lowest (0.74) at −0.20 eV.", "The remaining notes are on the crystal's structure and ground state.", "In its magnetic order, a distortion strains the crystal by up to 0.3% and shifts atoms by up to 0.03 Å, which is averaged out in the structure that is given."]}, "run_times": {"this_property": ["Our DFT code, r²SCAN single point with density of states (40 atoms, 60 k-points, 378-point k-mesh for the density of states, spin-polarised): 9.1 min on 16 vCPUs (AMD EPYC)."]}}